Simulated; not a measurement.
{"formula": "Eu2BiNbO6", "space_group": "C2/m", "property": "band gap", "method": {"name": "HSE06, without phonons or spin–orbit coupling", "program": "our DFT code", "known_error": "In our tests on three rock-salt chalcogenides of divalent europium, HSE06's gap was 1 to 1.5 eV narrower than the measured one, and we have no test on its other compounds."}, "notes": ["The least direct gap is taken within one spin.", "With divalent europium this gap depends on the code: VASP's is usually about 0.3 eV narrower than our DFT code's.", "Spin–orbit coupling, which is left out, may narrow or close this gap.", "In our tests on 266 insulators with bismuth, it took 0.45 eV off the gap in the median, and up to 1.7.", "HSE06 with spin–orbit coupling isn't set up here for magnets.", "Coordinates of k are in the reciprocal axes of the conventional cell.", "The remaining notes are on the crystal's structure and ground state.", "r²SCAN can make the volume of a compound of divalent Eu 5% too small.", "r²SCAN puts europium's filled 4f states too high, so the real gap may be much wider than r²SCAN's.", "r²SCAN can choose the wrong magnetic order, or give one to a crystal that really has none."], "caution": "The crystal's structure or ground state is in some doubt; see the notes after the results.", "values": {"band_gap_eV": 1.26, "gap_type": "between opposite spins", "valence_top_at": "zone-boundary point k = (0.5, 0.5, 0)", "conduction_bottom_at": "zone-boundary point k = (1, 0, −0.5)", "least_direct_gap_eV": 1.32, "least_direct_gap_at": "zone-boundary point k = (0, 0, 0.5)", "band_gap_with_spin_orbit_eV": null}, "structure": {"cell": {"a": 10.042, "b": 5.861, "c": 5.96, "beta": 123.69}, "sites": [["Eu", "4i", 0.2463, 0, 0.7231], ["Bi", "2a", 0, 0, 0], ["Nb", "2d", 0, 0.5, 0.5], ["O", "4i", 0.2771, 0, 0.162], ["O", "8j", 0.0685, 0.2619, 0.3432]], "relaxed_in": "r²SCAN", "starting_structure": "a calculated one from the Open Quantum Materials Database"}, "ground_state": {"method": "r²SCAN", "program": "our DFT code", "energy_above_hull_meV_per_atom": 146, "band_gap_eV": 0.06, "band_gap_with_spin_orbit_eV": 0.0, "magnetic_order": "ferromagnetic", "kind_of_order_is_decided_in_this_method": false}, "notes_on_the_results": {"notes": ["The valence top is in the majority spin, and the conduction bottom in the other.", "The remaining notes are on the crystal's structure and ground state.", "Going by its formulas, the lowest mixture of competing phases holds more trivalent Eu than the crystal does. r²SCAN binds that ion too weakly, and so puts the crystal too low against that mixture.", "The magnetic order is undecided, since the lowest states are too close to rank with confidence."]}, "run_times": {"this_property": ["Our DFT code, HSE06 single point with band energies (10 atoms, 48 k-points, bands at 5 k-points, spin-polarised): 28 s on 16 vCPUs (Intel Xeon)."]}}